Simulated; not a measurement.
{"formula": "KPb2Cl5", "space_group": "P2_1/c", "property": "an insulator's gap by GW with its levels iterated, and r²SCAN's screening held", "method": {"name": "evGW₀, starting from the crystal as relaxed in r²SCAN+rVV10", "program": "VASP 6.6.1; our DFT code", "as_run": ["evGW₀, by VASP on top of our DFT code's G₀W₀, on the structure that r²SCAN+rVV10 relaxed in our DFT code, without spin–orbit coupling or phonons. The levels in G are iterated, while the orbitals and the screening stay r²SCAN's."], "by_quantity": ["band gap, least direct gap: evGW₀"], "in_general": "The quasiparticle levels are put back into the Green's function until they reproduce themselves, while the orbitals and the screening stay r²SCAN's. That suits s and p semiconductors, and fails where r²SCAN's bands are poor. Spin–orbit coupling and phonons are left out. On nine simple solids it missed measured gaps, with phonons' effect removed, by 0.1 eV on average and 0.4 at worst. Our DFT code calculates the first step and VASP the further cycles. Our own scripts extrapolate the first step in plane waves and k-points, add the cycles' change, and interpolate onto denser bands."}, "notes": ["evGW₀, by VASP on top of our DFT code's G₀W₀, on the structure that r²SCAN+rVV10 relaxed in our DFT code, without spin–orbit coupling or phonons. The levels in G are iterated, while the orbitals and the screening stay r²SCAN's.", "Spin–orbit coupling on Pb can narrow the gap by tenths of an eV or more where its p or d states form a band edge, above all a degenerate one."], "values": {"band_gap_by_evGW₀_in_eV": 5.84, "least_direct_gap_by_evGW₀_in_eV": 5.98}, "structure": {"cell": {"a": 8.81, "b": 7.871, "c": 12.409, "beta": 89.98}, "sites": [["K", "4e", 0.0088, 0.0513, 0.3302], ["Pb", "4e", 0.2449, 0.5689, 0.4931], ["Pb", "4e", 0.5065, 0.0124, 0.3248], ["Cl", "4e", 0.0422, 0.1786, 0.0843], ["Cl", "4e", 0.2638, 0.6891, 0.7222], ["Cl", "4e", 0.2702, 0.156, 0.8113], ["Cl", "4e", 0.2747, 0.5386, 0.9988], ["Cl", "4e", 0.4571, 0.1671, 0.0978]], "relaxed_in": "r²SCAN+rVV10", "starting_structure": "a measured one from the Crystallography Open Database"}, "notes_on_the_results": {"notes": ["Band gap by evGW₀: 5.84 eV, indirect, from Γ to the zone-boundary point k = (0, 0.5, 0.5). The least direct gap is 5.98 eV, at a point near k = (0.06, 0.25, 0.2). Here k is in the reciprocal axes of the conventional cell.", "Between the two edge states r²SCAN gives a gap of 4.09 eV, one step of GW from it gives 5.63 and evGW₀ gives 5.84.", "One step keeps only the share Z of the correction, 0.79 at the top and 0.83 at the bottom, and iterating the levels restores part of the rest.", "Convergence: the first step is our DFT code's, extrapolated in its k-mesh and basis, with a remainder that is fitted to higher cutoffs in small cells. What the cycles add to it is VASP's, on 2 k-points with the screening cut off at 100 eV. The numerical error is about ±0.11 eV, its largest part from the first step's extrapolations."], "on_the_method": {"caveats": ["The numerical error is about ±0.11 eV, its largest part from the first step's extrapolations."], "uncertainty_of_the_calculation": {"band gap": "0.11 eV"}}}, "run_times": {"this_calculation": ["Our DFT code, G₀W₀@r²SCAN quasiparticle energies with their ground state, 2 runs (32 atoms): 8.1 min (1 k-point, 2,278 bands, 105 eV screening cutoff) and 19 min (4 k-points, 2,098 bands, 100 eV screening cutoff) on 16 vCPUs (Intel Xeon).", "Our DFT code, G₀W₀@r²SCAN quasiparticle energies with their ground state, 3 runs (32 atoms): from 11 min (1 k-point, 4,318 bands, 165 eV screening cutoff) to 59 min (1 k-point, 8,368 bands, 260 eV screening cutoff) on 60 vCPUs (Intel Xeon), summing to 83 min.", "Our DFT code, G₀W₀@r²SCAN quasiparticle energies with their ground state (32 atoms, 1 k-point, 2,098 bands, 100 eV screening cutoff): 13 min on 4 vCPUs (AMD EPYC).", "Our DFT code, r²SCAN+rVV10 single point with band energies (32 atoms, 18 k-points, bands at 1 k-point): 30 s on 16 vCPUs (AMD EPYC)."]}}